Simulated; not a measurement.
{"material": "amorphous HfMgO₃ on monolayer MoTe₂", "family": "amorphous insulators on monolayer channels", "design": {"channel": "MoTe2", "host": "Hf", "guest": "Mg", "share": 0.5, "nitrogen": 0}, "what": "one periodic stack of amorphous HfMgO₃ and monolayer MoTe₂, with two interfaces", "formula": "Hf30Mg30Mo12H8O94Te24", "method": "A stack is periodic, with one perfect trigonal prismatic sheet of 12 formula units between the two faces of a film of the insulator. The film was melted and quenched alone by the learned potential PET-MAD, with every mass set to 25 u, and four hydrogens on each face, which extra anions balance (two H₂O in an oxide). Restraints kept it within 21 Å, the anions apart, and each hydrogen on an anion near its face. That potential, with D3's dispersion, laid the sheet on the film and set the stack's height. Then r²SCAN+rVV10 relaxed its atoms for up to about eight steps at Γ, and r²SCAN at one other k-point lined up the sheet and the film's middle by the potentials at their atoms. The insulator's edges are medians over 6 cells of the glass alone, which PET-MAD quenched and r²SCAN relaxed. They are from PBE0 with 1/ε∞ of exact exchange, in one snapshot of PET-MAD's zero-point and 300 K vibrations. The sheet is cut from the 2H crystal, as r²SCAN+rVV10 relaxes that. Its edges are the free sheet's in HSE06, each moved as spin–orbit coupling moves r²SCAN's. The code is our DFT code, but for the crystal, the spin–orbit shifts and the glass's ε∞, which are VASP's.", "check_against_measurements": {"summary": "This method failed its check, against 20 barriers for holes by photoemission on MoS₂ and WS₂ of one or more layers. A change of insulator was 1.31 eV off (root mean square), where 0.5 was allowed and predicting no change gives 1.28. The values were 1.0 eV off, and the worst, one each of TiO₂ and ZnO, 2.5 eV. Three changes of channel on silica were 0.95 eV off, against 0.57. Six conduction edges by internal photoemission were from 0.4 eV too low to 1.4 eV too high. These figures are from before hydrogen was tethered to the anions in the melt. The channel's gap, which the barrier for electrons subtracts, is unchecked, as are the density, the permittivity and the bonds.", "properties": {}}, "caveats": ["The barriers rest on the dipoles of the film's faces, which the potential and the assumed amount of hydrogen set, and the standard errors leave that out. The potential feels no long-range field, and nothing keeps a film unpolarised. So a stack's barriers are for the film's middle, between faces whose own can differ by 2 eV. An insulator that is grown on a sheet may meet it quite differently, and its screening of the sheet's gap isn't included.", "A stack has a gap if r²SCAN gives it over 0.3 eV at its one k-point. The others are averaged in, and the mean is unsound if they are the majority.", "By our own rule, a cell is partly crystallised if its cations' strongest Bragg peak is over half a perfect crystal's. Glassy ones have 0.15 to 0.4 of it, and some lie between.", "The hybrid's gaps of these glasses can miss those of real films by about 2 eV either way. Silica's is 9.9 eV against a measured 8.9 (Afanas'ev and Stesmans, 2000).", "The quick quench leaves defects in some films, such as molecules of water, or silicon with under four anions."], "this_stack": {"electron_barrier_ev": 1.988, "hole_barrier_ev": 2.805, "r2scan_gap_at_one_k_point_ev": 1.49}, "mean_of_all_stacks": {"electron_barrier_ev": 2.432, "hole_barrier_ev": 2.361, "percent_with_a_gap": 100.0}, "partly_crystallised": false, "strongest_bragg_peak_of_the_cations": 0.186, "closest_pair_across_without_hydrogen": {"atoms": "Te–O", "angstrom": 2.94}, "hydrogens_on_no_anion": 0, "oxygens_with_two_or_more_hydrogens": 0, "quench_ps": 15.3, "structure_from_learned_potential": {"lattice_angstrom": [[12.271, 0.0, 0.0], [-6.135, 10.627, 0.0], [0.0, 0.0, 22.922]], "sites_fractional": [["Mo", 0.16, 0.6768, 0.0662], ["Te", 0.8232, 0.3417, 0.99], ["Te", 0.8283, 0.3445, 0.1479], ["Mo", 0.3258, 0.0094, 0.0686], ["Te", 0.9901, 0.6751, 0.9898], ["Te", 0.9944, 0.6768, 0.1456], ["Mo", 0.1574, 0.1769, 0.0668], ["Te", 0.8258, 0.8435, 0.9899], ["Te", 0.826, 0.8433, 0.1479], ["Mo", 0.323, 0.5082, 0.0661], ["Te", 0.991, 0.1756, 0.9886], ["Te", 0.9923, 0.1788, 0.1458], ["Mo", 0.4934, 0.8443, 0.0683], ["Te", 0.1578, 0.5085, 0.9869], ["Te", 0.1591, 0.5113, 0.1448], ["Mo", 0.4913, 0.345, 0.0688], ["Te", 0.1603, 0.0095, 0.9901], ["Te", 0.1579, 0.012, 0.1455], ["Mo", 0.6606, 0.6759, 0.0686], ["Te", 0.3258, 0.342, 0.9884], ["Te", 0.3212, 0.3435, 0.1447], ["Mo", 0.8269, 0.0103, 0.0691], ["Te", 0.4943, 0.6769, 0.9909], ["Te", 0.4903, 0.6732, 0.144], ["Mo", 0.6598, 0.1784, 0.0705], ["Te", 0.3283, 0.8446, 0.9888], ["Te", 0.3256, 0.8404, 0.1459], ["Mo", 0.8245, 0.5084, 0.0686], ["Te", 0.493, 0.1788, 0.9922], ["Te", 0.4904, 0.1775, 0.1473], ["Mo", 0.992, 0.8435, 0.0683], ["Te", 0.6582, 0.509, 0.9897], ["Te", 0.6586, 0.5091, 0.1473], ["Mo", 0.9921, 0.3435, 0.0672], ["Te", 0.6613, 0.0137, 0.9922], ["Te", 0.6591, 0.009, 0.1479], ["O", 0.9315, 0.1481, 0.8047], ["Mg", 0.4288, 0.1135, 0.8133], ["O", 0.0761, 0.8719, 0.5074], ["O", 0.1914, 0.3043, 0.8523], ["O", 0.519, 0.6482, 0.3914], ["O", 0.2657, 0.9551, 0.2759], ["Mg", 0.5062, 0.3363, 0.2776], ["O", 0.7673, 0.8394, 0.7911], ["O", 0.9966, 0.6766, 0.8278], ["O", 0.397, 0.8841, 0.6461], ["Hf", 0.4821, 0.7484, 0.6338], ["Hf", 0.1553, 0.049, 0.5453], ["Hf", 0.0088, 0.2177, 0.5411], ["O", 0.5113, 0.0479, 0.8663], ["Hf", 0.4853, 0.411, 0.8075], ["Hf", 0.0075, 0.3734, 0.6535], ["Mg", 0.835, 0.9633, 0.471], ["O", 0.9831, 0.5847, 0.3018], ["Mg", 0.3058, 0.349, 0.5314], ["O", 0.3523, 0.4228, 0.7634], ["Mg", 0.4908, 0.8815, 0.8546], ["O", 0.6614, 0.8749, 0.4367], ["O", 0.2455, 0.997, 0.8279], ["O", 0.0089, 0.0595, 0.5028], ["O", 0.6172, 0.659, 0.4999], ["O", 0.2367, 0.6967, 0.3231], ["O", 0.0891, 0.4037, 0.5732], ["Mg", 0.7085, 0.1313, 0.4938], ["O", 0.9637, 0.336, 0.7402], ["O", 0.6675, 0.5879, 0.8093], ["O", 0.7907, 0.6925, 0.3183], ["Mg", 0.0016, 0.8533, 0.6721], ["O", 0.8972, 0.2628, 0.4907], ["Mg", 0.1079, 0.5075, 0.3032], ["O", 0.1008, 0.3546, 0.2609], ["Hf", 0.5527, 0.0223, 0.7132], ["O", 0.1676, 0.2209, 0.5781], ["O", 0.3111, 0.1823, 0.4999], ["Mg", 0.5111, 0.3247, 0.6746], ["Hf", 0.985, 0.2182, 0.3135], ["O", 0.9575, 0.6696, 0.4121], ["Hf", 0.2389, 0.4259, 0.4129], ["Hf", 0.8322, 0.5613, 0.3455], ["O", 0.0286, 0.0134, 0.8601], ["O", 0.4691, 0.8908, 0.7717], ["O", 0.8692, 0.397, 0.8244], ["Hf", 0.9539, 0.4115, 0.443], ["O", 0.3702, 0.5234, 0.4808], ["O", 0.1418, 0.2967, 0.4742], ["O", 0.4012, 0.246, 0.8459], ["O", 0.7035, 0.5722, 0.419], ["O", 0.7351, 0.8712, 0.3237], ["Mg", 0.4087, 0.9474, 0.4203], ["Hf", 0.7143, 0.7417, 0.3864], ["O", 0.5094, 0.7242, 0.2697], ["O", 0.3235, 0.6542, 0.6825], ["Mg", 0.6926, 0.2557, 0.6084], ["Mg", 0.3016, 0.4972, 0.8521], ["O", 0.1182, 0.0118, 0.631], ["O", 0.6639, 0.2498, 0.5265], ["O", 0.3299, 0.2235, 0.6698], ["O", 0.322, 0.2184, 0.2883], ["Hf", 0.9438, 0.0001, 0.7796], ["O", 0.679, 0.1739, 0.758], ["O", 0.0117, 0.0635, 0.2834], ["O", 0.4556, 0.4612, 0.264], ["O", 0.1514, 0.5308, 0.4474], ["O", 0.5362, 0.3079, 0.4453], ["O", 0.1928, 0.8888, 0.6982], ["Hf", 0.5246, 0.48, 0.4516], ["Mg", 0.8382, 0.6624, 0.7765], ["O", 0.7886, 0.0373, 0.5386], ["Mg", 0.3706, 0.8887, 0.5587], ["O", 0.5735, 0.3526, 0.7533], ["O", 0.0068, 0.3715, 0.3656], ["O", 0.1156, 0.1391, 0.7508], ["O", 0.4566, 0.5675, 0.6229], ["O", 0.4984, 0.4224, 0.5363], ["O", 0.6804, 0.1036, 0.6386], ["O", 0.9787, 0.5485, 0.5063], ["Hf", 0.4101, 0.7146, 0.3389], ["Mg", 0.0656, 0.1415, 0.4233], ["O", 0.1625, 0.4911, 0.8017], ["Hf", 0.4778, 0.1778, 0.528], ["O", 0.2844, 0.5206, 0.3361], ["O", 0.9915, 0.8542, 0.7607], ["O", 0.6804, 0.1395, 0.4085], ["Mg", 0.035, 0.7148, 0.5494], ["O", 0.8033, 0.4178, 0.4128], ["O", 0.4728, 0.0188, 0.4983], ["O", 0.868, 0.9636, 0.6901], ["O", 0.043, 0.8693, 0.3225], ["O", 0.8495, 0.3962, 0.6328], ["O", 0.635, 0.8594, 0.8776], ["Hf", 0.1659, 0.0638, 0.3094], ["Mg", 0.2146, 0.1522, 0.8425], ["Hf", 0.7129, 0.015, 0.3592], ["O", 0.4731, 0.526, 0.8702], ["O", 0.8613, 0.5307, 0.7343], ["Mg", 0.3362, 0.4919, 0.6896], ["O", 0.4653, 0.7874, 0.551], ["O", 0.3735, 0.3708, 0.4031], ["Hf", 0.5006, 0.7259, 0.4753], ["Mg", 0.1567, 0.19, 0.6643], ["Hf", 0.1442, 0.8479, 0.7846], ["O", 0.3064, 0.0168, 0.5708], ["Mg", 0.2767, 0.3694, 0.2899], ["Mg", 0.1423, 0.5594, 0.5333], ["O", 0.2047, 0.7226, 0.5718], ["O", 0.4298, 0.083, 0.7268], ["O", 0.6706, 0.772, 0.6147], ["Hf", 0.7124, 0.7856, 0.7061], ["Hf", 0.1134, 0.3039, 0.7768], ["Mg", 0.8888, 0.8749, 0.2917], ["O", 0.8793, 0.8525, 0.4256], ["Hf", 0.32, 0.0616, 0.6578], ["O", 0.6472, 0.475, 0.64], ["O", 0.1639, 0.06, 0.3972], ["O", 0.3808, 0.7603, 0.4275], ["O", 0.8054, 0.6124, 0.5595], ["O", 0.1589, 0.3527, 0.6866], ["O", 0.5756, 0.1859, 0.2886], ["O", 0.7989, 0.135, 0.2956], ["Hf", 0.8388, 0.5555, 0.6469], ["O", 0.892, 0.09, 0.3953], ["Mg", 0.1289, 0.7703, 0.3054], ["Hf", 0.5821, 0.694, 0.8284], ["O", 0.538, 0.6836, 0.7418], ["O", 0.6622, 0.4059, 0.325], ["O", 0.5084, 0.1978, 0.6172], ["Hf", 0.6222, 0.5872, 0.5819], ["O", 0.2164, 0.8555, 0.4054], ["O", 0.0757, 0.5489, 0.683], ["Hf", 0.053, 0.8575, 0.4188], ["Mg", 0.348, 0.7067, 0.7671], ["Hf", 0.2004, 0.7326, 0.6636], ["Hf", 0.0177, 0.5175, 0.7754], ["O", 0.436, 0.1082, 0.38], ["O", 0.1868, 0.7136, 0.7614], ["O", 0.0166, 0.7123, 0.6345], ["O", 0.8137, 0.704, 0.6882], ["Mg", 0.7295, 0.3606, 0.7679], ["Mg", 0.1985, 0.6922, 0.411], ["Mg", 0.4393, 0.0209, 0.3073], ["Mg", 0.8257, 0.5593, 0.4781], ["Hf", 0.623, 0.2606, 0.3827], ["O", 0.4085, 0.6906, 0.8431], ["Mg", 0.8336, 0.2281, 0.7992], ["O", 0.1515, 0.2595, 0.3574], ["O", 0.9384, 0.1833, 0.6262], ["O", 0.5069, 0.9189, 0.3415], ["Mg", 0.3482, 0.197, 0.4137], ["O", 0.6221, 0.8964, 0.6814], ["Hf", 0.7748, 0.0168, 0.6254], ["H", 0.5989, 0.7846, 0.2734], ["H", 0.65, 0.2051, 0.2665], ["H", 0.4998, 0.5517, 0.2667], ["H", 0.2721, 0.9643, 0.2339], ["H", 0.984, 0.6588, 0.8691], ["H", 0.7213, 0.9244, 0.8737], ["H", 0.5413, 0.0961, 0.9016], ["H", 0.0224, 0.9396, 0.8777]]}, "structure_after_r2scan": {"lattice_angstrom": [[12.271, 0.0, 0.0], [-6.135, 10.627, 0.0], [0.0, 0.0, 22.922]], "sites_fractional": [["Mo", 0.1529, 0.6768, 0.0663], ["Te", 0.8146, 0.3408, 0.9902], ["Te", 0.821, 0.3444, 0.1501], ["Mo", 0.3162, 0.0061, 0.0695], ["Te", 0.981, 0.6742, 0.9908], ["Te", 0.9864, 0.6766, 0.1458], ["Mo", 0.1505, 0.1761, 0.0671], ["Te", 0.8181, 0.8425, 0.9899], ["Te", 0.819, 0.8428, 0.1486], ["Mo", 0.3134, 0.5058, 0.0664], ["Te", 0.9821, 0.1757, 0.9894], ["Te", 0.9834, 0.1771, 0.1456], ["Mo", 0.4853, 0.8448, 0.0683], ["Te", 0.1489, 0.5084, 0.9873], ["Te", 0.1512, 0.5121, 0.1458], ["Mo", 0.4829, 0.3459, 0.0705], ["Te", 0.1529, 0.0087, 0.9904], ["Te", 0.1495, 0.0108, 0.1464], ["Mo", 0.6544, 0.6752, 0.0689], ["Te", 0.3184, 0.3412, 0.9886], ["Te", 0.3113, 0.3418, 0.146], ["Mo", 0.8167, 0.0073, 0.0692], ["Te", 0.4858, 0.6762, 0.9911], ["Te", 0.482, 0.6725, 0.1436], ["Mo", 0.6549, 0.1777, 0.072], ["Te", 0.3198, 0.8443, 0.9886], ["Te", 0.3176, 0.8383, 0.1465], ["Mo", 0.8151, 0.5055, 0.0697], ["Te", 0.4862, 0.1786, 0.9947], ["Te", 0.4833, 0.1757, 0.1481], ["Mo", 0.9839, 0.8438, 0.0686], ["Te", 0.6502, 0.5072, 0.9903], ["Te", 0.6518, 0.5096, 0.149], ["Mo", 0.9832, 0.3449, 0.0681], ["Te", 0.6535, 0.014, 0.9922], ["Te", 0.6507, 0.0065, 0.1493], ["O", 0.9319, 0.148, 0.8031], ["Mg", 0.4348, 0.1213, 0.8115], ["O", 0.0768, 0.8755, 0.5066], ["O", 0.1911, 0.3044, 0.8515], ["O", 0.5145, 0.6472, 0.3901], ["O", 0.2698, 0.9592, 0.2753], ["Mg", 0.4847, 0.3743, 0.3057], ["O", 0.7688, 0.8387, 0.7883], ["O", 0.0014, 0.6802, 0.826], ["O", 0.4033, 0.8805, 0.6457], ["Hf", 0.4823, 0.7432, 0.6329], ["Hf", 0.1622, 0.0545, 0.5437], ["Hf", 0.0257, 0.229, 0.5396], ["O", 0.5039, 0.0423, 0.8656], ["Hf", 0.4908, 0.4114, 0.8117], ["Hf", 0.0182, 0.3815, 0.6522], ["Mg", 0.8359, 0.9633, 0.4723], ["O", 0.9772, 0.5813, 0.3004], ["Mg", 0.3287, 0.4075, 0.5567], ["O", 0.3626, 0.4284, 0.767], ["Mg", 0.4987, 0.8834, 0.8532], ["O", 0.6612, 0.8701, 0.4376], ["O", 0.2488, 0.0026, 0.8247], ["O", 0.012, 0.0643, 0.504], ["O", 0.6161, 0.6509, 0.4989], ["O", 0.2314, 0.6957, 0.3231], ["O", 0.1133, 0.4161, 0.5737], ["Mg", 0.707, 0.1291, 0.4971], ["O", 0.9663, 0.339, 0.7382], ["O", 0.6714, 0.5885, 0.8076], ["O", 0.7876, 0.6881, 0.3199], ["Mg", 0.009, 0.8581, 0.67], ["O", 0.8991, 0.2632, 0.4955], ["Mg", 0.098, 0.5028, 0.3043], ["O", 0.0899, 0.3508, 0.2592], ["Hf", 0.557, 0.0239, 0.7116], ["O", 0.1851, 0.2339, 0.5756], ["O", 0.3126, 0.1672, 0.495], ["Mg", 0.516, 0.3268, 0.6777], ["Hf", 0.9789, 0.2137, 0.3136], ["O", 0.955, 0.6695, 0.4102], ["Hf", 0.2492, 0.4248, 0.4115], ["Hf", 0.827, 0.5553, 0.3456], ["O", 0.0287, 0.014, 0.859], ["O", 0.4842, 0.8906, 0.7697], ["O", 0.8756, 0.3999, 0.8243], ["Hf", 0.9544, 0.4051, 0.4428], ["O", 0.3731, 0.5157, 0.4813], ["O", 0.1343, 0.2989, 0.468], ["O", 0.4024, 0.2471, 0.8503], ["O", 0.7008, 0.5661, 0.42], ["O", 0.7313, 0.8645, 0.3254], ["Mg", 0.4085, 0.946, 0.4196], ["Hf", 0.7114, 0.7363, 0.3888], ["O", 0.5055, 0.7253, 0.2695], ["O", 0.3252, 0.6521, 0.6823], ["Mg", 0.6965, 0.2662, 0.6086], ["Mg", 0.3071, 0.4965, 0.8495], ["O", 0.1237, 0.0203, 0.6308], ["O", 0.6661, 0.2528, 0.5269], ["O", 0.3345, 0.2307, 0.6727], ["O", 0.3175, 0.2256, 0.2887], ["Hf", 0.9456, 0.0003, 0.7778], ["O", 0.6799, 0.1743, 0.759], ["O", 0.0111, 0.0612, 0.2828], ["O", 0.4376, 0.4755, 0.2619], ["O", 0.1518, 0.5249, 0.4435], ["O", 0.536, 0.3017, 0.4459], ["O", 0.1958, 0.8908, 0.6966], ["Hf", 0.5244, 0.4671, 0.4537], ["Mg", 0.8425, 0.6664, 0.7744], ["O", 0.7788, 0.0274, 0.5403], ["Mg", 0.3766, 0.8896, 0.5584], ["O", 0.5723, 0.3439, 0.7575], ["O", 0.9868, 0.3618, 0.3622], ["O", 0.117, 0.1411, 0.7499], ["O", 0.4359, 0.5463, 0.6159], ["O", 0.5003, 0.4125, 0.5388], ["O", 0.6888, 0.117, 0.6405], ["O", 0.9867, 0.552, 0.5031], ["Hf", 0.4047, 0.7127, 0.3395], ["Mg", 0.0648, 0.1408, 0.4218], ["O", 0.1663, 0.4925, 0.8006], ["Hf", 0.4788, 0.1778, 0.5286], ["O", 0.2751, 0.518, 0.3357], ["O", 0.9962, 0.8587, 0.7591], ["O", 0.6848, 0.1351, 0.4117], ["Mg", 0.0443, 0.7197, 0.5472], ["O", 0.8042, 0.4156, 0.413], ["O", 0.4775, 0.0196, 0.4981], ["O", 0.8721, 0.9671, 0.6878], ["O", 0.043, 0.8677, 0.3212], ["O", 0.8607, 0.4018, 0.6302], ["O", 0.6388, 0.8554, 0.8772], ["Hf", 0.1665, 0.0631, 0.307], ["Mg", 0.2158, 0.1537, 0.8419], ["Hf", 0.7092, 0.0085, 0.3602], ["O", 0.4811, 0.5313, 0.8718], ["O", 0.8648, 0.5319, 0.7338], ["Mg", 0.344, 0.4945, 0.6931], ["O", 0.4639, 0.7797, 0.5503], ["O", 0.3889, 0.3734, 0.3934], ["Hf", 0.501, 0.7215, 0.4745], ["Mg", 0.1612, 0.1951, 0.6631], ["Hf", 0.1486, 0.8522, 0.783], ["O", 0.3095, 0.0162, 0.5728], ["Mg", 0.2579, 0.3692, 0.284], ["Mg", 0.1497, 0.5633, 0.5294], ["O", 0.21, 0.7242, 0.5706], ["O", 0.4312, 0.0792, 0.7261], ["O", 0.6564, 0.7447, 0.6161], ["Hf", 0.7177, 0.7885, 0.7022], ["Hf", 0.1115, 0.3029, 0.7764], ["Mg", 0.8863, 0.8721, 0.2942], ["O", 0.8789, 0.8523, 0.4256], ["Hf", 0.322, 0.0683, 0.658], ["O", 0.6551, 0.4735, 0.6422], ["O", 0.1619, 0.0591, 0.3946], ["O", 0.3769, 0.7537, 0.4286], ["O", 0.8063, 0.6077, 0.5582], ["O", 0.1658, 0.3571, 0.6879], ["O", 0.6126, 0.1724, 0.2978], ["O", 0.7957, 0.1197, 0.2931], ["Hf", 0.8483, 0.5589, 0.6465], ["O", 0.8904, 0.0869, 0.3948], ["Mg", 0.1244, 0.7671, 0.3027], ["Hf", 0.5849, 0.6945, 0.8245], ["O", 0.5413, 0.6823, 0.7358], ["O", 0.6494, 0.3998, 0.3279], ["O", 0.5095, 0.1997, 0.6186], ["Hf", 0.6287, 0.5793, 0.5803], ["O", 0.2165, 0.8553, 0.408], ["O", 0.0795, 0.5549, 0.6832], ["Hf", 0.0532, 0.8579, 0.4181], ["Mg", 0.352, 0.7095, 0.7656], ["Hf", 0.2067, 0.7371, 0.6621], ["Hf", 0.0239, 0.5213, 0.7748], ["O", 0.4381, 0.1081, 0.3769], ["O", 0.194, 0.7188, 0.7613], ["O", 0.0227, 0.7164, 0.6321], ["O", 0.822, 0.7084, 0.6863], ["Mg", 0.7343, 0.3641, 0.7691], ["Mg", 0.1936, 0.6893, 0.4107], ["Mg", 0.4484, 0.0261, 0.3048], ["Mg", 0.8301, 0.5567, 0.4769], ["Hf", 0.6267, 0.254, 0.3826], ["O", 0.4132, 0.6903, 0.8403], ["Mg", 0.8363, 0.2303, 0.7983], ["O", 0.1499, 0.2619, 0.3562], ["O", 0.9503, 0.1933, 0.6244], ["O", 0.5031, 0.9146, 0.3438], ["Mg", 0.3485, 0.1912, 0.412], ["O", 0.629, 0.8985, 0.6749], ["Hf", 0.7834, 0.0325, 0.6255], ["H", 0.5962, 0.7798, 0.2746], ["H", 0.6878, 0.1743, 0.2823], ["H", 0.4754, 0.5665, 0.2635], ["H", 0.2745, 0.9652, 0.2331], ["H", 0.9843, 0.6605, 0.867], ["H", 0.7263, 0.9187, 0.8748], ["H", 0.5176, 0.0828, 0.903], ["H", 0.0252, 0.942, 0.8774]]}, "definitions": "The barrier for holes is the channel's valence edge less the insulator's, and that for electrons is the insulator's conduction edge less the channel's. By our own rule, the glass's valence edge passes over one filled level for every 20 anions, which in oxides usually puts it 0.2 to 0.7 eV under the highest, and with nitrogen can put it further. Its conduction edge passes over up to as many empty levels that are spread over fewer than ten atoms.", "run_times": ["r²SCAN and HSE06 on the channel in our DFT code, 2 runs (3 to 12 atoms): 17 to 235 s each on 16 vCPUs (AMD EPYC, Intel Xeon).", "melt, quench and vibrations of the glass with PET-MAD, 6 runs (110 atoms): 1,648 to 2,528 s each on 4 vCPUs (AMD EPYC).", "r²SCAN relaxation of the glass in our DFT code, 6 runs (110 atoms): 123 to 495 s each on 16 vCPUs (AMD EPYC, Intel Xeon).", "levels of the glass in our DFT code, once with HSE06 and twice with dielectric-dependent PBE0, 6 runs (110 atoms): 381 to 506 s each on 16 vCPUs (AMD EPYC).", "melt and quench of the film with PET-MAD, 16 runs (162 atoms): 2,779 to 4,248 s each on 4 vCPUs (AMD EPYC).", "relaxation of the sheet on the film with PET-MAD and D3, 16 runs (198 atoms): 366 to 785 s each on 4 vCPUs (AMD EPYC, Intel Xeon).", "r²SCAN+rVV10 relaxation of the stack in our DFT code, 15 runs (198 atoms): 132 to 308 s each on 16 vCPUs (AMD EPYC, Intel Xeon).", "r²SCAN+rVV10 relaxation of the stack in our DFT code, with no result as it stopped with an error, 2 runs: 454 to 759 s each on 16 vCPUs (AMD EPYC, Intel Xeon)."]}